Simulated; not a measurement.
{"formula": "ZrNiGe", "space_group": "F-43m", "property": "piezoelectric response", "method": {"name": "r²SCAN, from the Berry phases and stresses of strained cells, the Born charges and the vibrations at Γ, at 0 K", "program": "dft", "known_error": "In our tests of r²SCAN on three crystals like wurtzite, d₃₃ was 2 to 20% from the measured one, and a soft crystal's coefficients, or those whose electrons' and atoms' parts largely cancel, can be much further off."}, "notes": ["The coefficients are the independent ones of one domain, in Voigt's notation, with x along a and y in the plane of a and b. e is for a held strain, and d for a free crystal. Both change sign in the inverted crystal.", "The remaining notes are on the crystal's structure and ground state.", "In an intermetallic compound, boride, carbide or silicide of a transition metal, the gap in r²SCAN can be too wide as well as too narrow."], "values": {"largest_longitudinal_e_C_per_m2": 0.57, "largest_longitudinal_d_pC_per_N": 3.2, "largest_shear_d_pC_per_N": 5.6, "size_of_hydrostatic_d_pC_per_N": 0.0, "largest_longitudinal_g_mV_m_per_N": 15.5, "largest_thickness_coupling_k2_percent": 0.6, "largest_shear_thickness_coupling_k2_percent": 1.3, "largest_clamped_film_e31f_C_per_m2": 0.54, "largest_harvesting_figure_GPa": 1.4, "e_C_per_m2": {"e14": 0.49}, "d_pC_per_N": {"d14": 5.6}, "elastic_constants_GPa": {"C11": 269, "C12": 90.1, "C44": 87.4}}, "structure": {"cell": {"a": 5.856}, "sites": [["Zr", "4a", 0, 0, 0], ["Ni", "4c", 0.25, 0.25, 0.25], ["Ge", "4b", 0.5, 0.5, 0.5]], "relaxed_in": "r²SCAN", "starting_structure": "a guess, made by putting other elements into another crystal's structure, and relaxing or resizing it with learned potentials"}, "ground_state": {"method": "r²SCAN", "program": "dft", "energy_above_hull_meV_per_atom": 0, "magnetic_order": "none"}, "notes_on_the_results": {"notes": ["The longitudinal e is largest in size along [111], at +0.57 C/m². Of that, −0.08 comes from the electrons with the atoms held, and +0.65 from the atoms' shifts, to which the vibration at 249 cm⁻¹ (58% Ni and 42% Zr, by kinetic energy) gives +0.73.", "A plate's most nearly longitudinal thickness vibration has a coupling k² of up to 0.6%, with the plate's normal along [111]. Along it, the static permittivity with the cell held is 23.3, and the stiffness against stretching is 266 GPa. A shear thickness vibration's k² is up to 1.3%, with the normal along [110]. Its motion is along (x, y, z) = (0.00, 0.00, 1.00), with an e of 0.49 C/m² in size and a stiffness at zero field of 87.4 GPa. The static permittivity along that normal is 23.3.", "In a film that its substrate holds in the plane, the transverse coefficient e₃₁,f, which is the charge on its faces for a stretch in the plane, is up to 0.54 C/m² in size, with the film's normal along (x, y, z) = (0.41, 0.41, 0.81). With that normal, e₃₁,f is −0.54 C/m² for a stretch along (x, y, z) = (0.71, −0.71, 0.00), against −0.14 for one across that. Of the −0.54, +0.08 comes from the electrons with the atoms held, and −0.62 from the atoms' shifts, to which the vibration at 249 cm⁻¹ (58% Ni and 42% Zr, by kinetic energy) gives −0.70. The harvesting figure e₃₁,f²/ε is up to 1.4 GPa, with the normal along (x, y, z) = (0.41, 0.41, 0.81), where the film's relative permittivity is 23.5.", "In size, the largest longitudinal d is 3.2 pC/N, along [111]. The largest voltage coefficient g of a plate with electrodes on its faces, which is d over the free crystal's permittivity, both along its normal, is 15.5 mV m/N, along [111]. The largest shear coefficient of any cut is 5.6 pC/N in size, with the field along [001], and the shear in the plane normal to the field. The crystal isn't polar, so an equal pressure on all sides gives no polarisation."]}, "run_times": {"this_property": ["r²SCAN DFPT Γ-point phonons, permittivity and Born charges with their ground state (3 atoms, 432 k-points, further k-points of its own for the field's response): 23 s on 4 vCPUs (Intel Xeon).", "r²SCAN single point with Berry-phase polarisation, 3 runs (3 atoms, 8×8×8 k-mesh): 7 to 13 s each on 4 vCPUs (Intel Xeon), summing to 31 s.", "Together these used 3.6 vCPU-minutes."]}}